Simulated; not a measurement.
{"formula": "Zn3BeS4", "space_group": "P-43m", "property": "surface energy and band edges", "of": {"face": "(3 3 1)", "terminations": ["S, with 3 S at 0.16 Å beneath it as cut", "Zn3Be, with 3 S at 0.26 Å beneath it as cut"]}, "method": {"name": "r²SCAN on a slab", "program": "dft"}, "notes": ["The cut breaks 7.5 Zn–S (2.32 Å) and 2.5 Be–S (2.15 Å) bonds per nm², for the two new faces together.", "The slab's two sides differ, so its energy and stress are their means, and any pair of numbers is in the order of the terminations.", "The slab is bare and stoichiometric. A learned potential (PET-OMat) chose its cut.", "The remaining notes are on the crystal's structure and ground state.", "The gap in r²SCAN is typically 20 to 30% too narrow, by our tests."], "caution": "Some of these results are doubtful; see the notes after them.", "values": {"mean_surface_energy_J_per_m2": null, "ionisation_energy_eV": null, "electron_affinity_eV": null}, "structure": {"cell": {"a": 5.26}, "sites": [["Zn", "3c", 0, 0.5, 0.5], ["Be", "1a", 0, 0, 0], ["S", "4e", 0.2356, 0.2356, 0.2356]], "relaxed_in": "r²SCAN", "starting_structure": "a calculated one from the Alexandria database", "slab": {"atoms": 112, "thickness_A": 16.9, "surface_cell": {"a": 7.44, "b": 16.63, "gamma": 77.1}}}, "ground_state": {"method": "r²SCAN", "program": "dft", "energy_above_hull_meV_per_atom": 20, "magnetic_order": "none"}, "notes_on_the_results": {"notes": ["As cut, the slab has an electric field inside, from a polar cut or from charge that passes between its sides, and it wasn't relaxed. Another termination of this face needn't have one. Such a field tilts a slab's levels, and makes its energy depend on its thickness. So its figures are unreliable, and none is given as a value."], "on_the_method": {"known_error": "None applies, since it gives no value."}}, "run_times": {"this_property": ["The learned potential PET-OMat, first guess at the structure, which DFT may not use (8 atoms): 9 s on 4 vCPUs (Intel Xeon).", "The learned potential PET-OMat, screening and relaxations of candidate slabs, 4 runs (at most 128 atoms): from 40 s (1 face) to 3.8 min (9 faces) on 16 vCPUs (AMD EPYC), summing to 6.9 min.", "r²SCAN single point, 11 runs: from 18 s (40 atoms, 12 k-points, cell with vacuum) to 12 min (112 atoms, 32 k-points, cell with vacuum) on 16 vCPUs (Intel Xeon), summing to 34 min.", "r²SCAN single point, 9 runs: from 8 s (8 atoms, 80 k-points) to 34 s (32 atoms, 16 k-points, cell with vacuum) on 4 vCPUs (Intel Xeon), summing to 2.8 min.", "r²SCAN relaxation in a fixed cell, 6 runs (cell with vacuum): from 9 s (32 atoms, 16 k-points, 2 steps) to 56 s (88 atoms, 4 k-points, 5 steps) on 16 vCPUs, summing to 2.5 min.", "r²SCAN single point with band energies, 3 runs (cell with vacuum): from 34 s (32 atoms, 16 k-points, bands at 20 k-points) to 3.5 min (88 atoms, 8 k-points, bands at 22 k-points) on 16 vCPUs (Intel Xeon), summing to 4.8 min.", "r²SCAN single point with band energies, 2 runs (8 atoms, bands at 1 k-point): 7 s (32 k-points) and 7 s (54 k-points) on 4 vCPUs (Intel Xeon).", "HSE06 single point (8 atoms, 32 k-points): 8 s on 16 vCPUs (AMD EPYC).", "HSE06 single point, 3 runs (cell with vacuum): from 31 s (24 atoms, 9 k-points) to 2.5 min (56 atoms, 3 k-points) on 16 vCPUs (Intel Xeon), summing to 3.9 min.", "Together these used 14 vCPU-hours.", "These runs were for 5 cuts of its faces together."]}}